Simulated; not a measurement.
{"material": "amorphous Co₈₃B₁₂Cr₅", "nominal_atomic_percent": {"B": 12.0, "Co": 83.0, "Cr": 5.0}, "how_its_cells_were_made": "The learned potential PET-OMat-S 1.0 cooled 4 melts of about 100 atoms (starting temperature 2600 to 2700 K) at 73 to 75 K/ps, with its pressure corrected to DFT's, to 45% of their starting temperature, and then to 300 K in a few ps. VASP, in r²SCAN at one k-point, with collinear spin from a ferromagnetic start, then relaxed each glass's atoms and volume at 0 K. So fast a quench leaves more disorder than a real glass has, and the composition may really crystallise or unmix.", "cell": "Number 3 of 4. One cell's values scatter about the glass's.", "atoms_in_the_cell": {"B": 12, "Co": 82, "Cr": 5}, "structure": {"method": "A learned potential's quench, relaxed in r²SCAN by VASP.", "cubic_cell_side_angstrom": 10.102, "positions_angstrom": {"B": [[9.11, 1.75, 2.6], [4.91, 4.19, 4.17], [6.36, 6.85, 1.54], [7.96, 4.83, 3.09], [2.43, 9.93, 2.39], [6.86, 5.16, 8.98], [4.33, 6.58, 9.01], [8.66, 2.86, 8.11], [6.0, 3.71, 1.24], [8.93, 4.19, 0.44], [7.6, 5.5, 5.79], [8.0, 9.7, 9.28]], "Co": [[9.77, 9.19, 10.07], [5.44, 2.65, 2.9], [3.39, 8.1, 2.68], [5.1, 7.65, 6.73], [5.19, 0.22, 2.59], [5.01, 2.01, 0.58], [7.39, 5.3, 0.81], [3.26, 7.6, 5.05], [1.32, 8.96, 3.82], [2.03, 5.85, 1.63], [7.97, 6.86, 2.78], [9.43, 1.18, 9.09], [1.33, 4.45, 3.93], [9.34, 3.08, 4.12], [8.04, 0.69, 1.12], [7.14, 9.13, 3.24], [5.52, 7.36, 3.41], [5.98, 0.16, 9.77], [3.85, 4.0, 1.79], [2.94, 6.95, 7.56], [1.45, 3.17, 5.97], [1.24, 6.25, 5.35], [9.45, 8.15, 4.89], [9.31, 8.78, 2.4], [5.16, 9.07, 4.9], [8.91, 5.03, 8.73], [7.39, 9.83, 5.65], [3.22, 1.64, 2.17], [3.08, 3.46, 7.76], [0.55, 6.84, 3.11], [1.56, 3.24, 1.97], [6.78, 8.76, 7.92], [3.54, 9.93, 0.63], [1.17, 8.13, 6.58], [3.18, 4.95, 5.79], [5.36, 0.32, 7.03], [7.23, 7.53, 5.28], [3.04, 7.56, 0.04], [0.76, 7.05, 8.97], [5.99, 5.1, 2.76], [1.21, 0.15, 5.75], [3.26, 9.37, 6.69], [3.62, 0.9, 8.68], [3.53, 5.71, 3.55], [1.52, 1.18, 7.76], [7.36, 3.08, 9.69], [0.57, 3.14, 8.47], [3.23, 0.21, 4.26], [1.5, 1.01, 0.06], [4.43, 6.19, 1.22], [3.28, 3.0, 4.16], [7.55, 8.44, 0.81], [9.34, 6.63, 6.8], [1.87, 9.13, 8.76], [9.6, 6.69, 0.85], [9.79, 2.51, 0.83], [9.11, 5.61, 4.5], [8.46, 7.45, 8.99], [2.84, 5.27, 9.42], [7.75, 3.17, 2.05], [5.22, 1.29, 4.79], [4.48, 8.72, 8.72], [7.06, 3.93, 4.62], [7.12, 2.02, 5.9], [5.23, 8.48, 1.14], [0.78, 4.69, 0.04], [7.32, 1.4, 3.61], [7.42, 1.12, 8.0], [9.32, 0.32, 4.24], [5.28, 2.43, 8.22], [9.73, 4.72, 2.21], [4.98, 3.34, 6.01], [7.03, 6.43, 7.41], [1.22, 5.22, 7.53], [5.11, 4.4, 9.72], [1.25, 1.72, 3.99], [2.85, 2.92, 10.01], [3.32, 1.63, 6.22], [4.8, 5.26, 7.57], [6.1, 6.9, 9.58], [0.5, 0.57, 2.06], [5.52, 5.75, 5.29]], "Cr": [[9.32, 4.14, 6.42], [7.03, 3.97, 7.27], [1.38, 8.44, 1.31], [9.48, 1.72, 6.4], [9.28, 9.29, 7.42]]}}, "density": {"method": "The volume that VASP's r²SCAN gave after the learned potential's quench.", "known_error": "Against 31 measured amorphous metals it was 3% high on average, and its root-mean-square error in a change was 9%.", "g_per_cm3": 8.41}}